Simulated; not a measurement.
{"formula": "BaLaTi2O6", "space_group": "P4/mmm", "property": "relaxed structure and formation energy", "method": {"name": "r²SCAN+U (U = 1.4 eV on Ti)", "program": "dft", "known_error": "On oxides and halides with a U in our tests, it missed measured formation enthalpies by 0.03 eV per atom and volumes by 1% on average. Its competing phases and elements may have used any of our builds. Put on one zero, their energies agreed within 0.13 meV per atom in nine of ten, but about one magnetic run in fifty ended in another state."}, "notes": ["A learned potential took the relaxation's first steps, and DFT finished it. No distortion of lower symmetry was looked for, except any that an order of spins or orbitals brings, so the crystal may be unstable against one.", "The hull is built from a list of measured and predicted phases of these elements, in the same method. Most of those were relaxed by a learned potential and then loosely by DFT, which in a few left the potential's cell as it was.", "The energies of the metals with a U, and of O₂, F₂ and Cl₂, each have a shift that is fitted to measured formation enthalpies.", "The states at the Fermi level are averaged over about 0.1 eV.", "A label such as O1 counts that element's sites, in the structure's order.", "The formation energy is relative to bcc Ba, double hcp La, Ti's fitted energy and O₂'s fitted energy.", "Our list of phases has no other structure of this formula, so none was compared.", "r²SCAN+U can choose the wrong magnetic order, or give one to a crystal that really has none.", "A U can give moments to a compound with one d electron that really has none, as it does the metal SrVO₃, and VO₂, whose ions really pair."], "caution": "Some of these results are doubtful; see the notes after them.", "values": {"formation_energy_eV_per_atom": -3.499, "energy_above_hull_meV_per_atom": 3, "band_gap_eV": 0.0, "states_at_fermi_level_per_eV_per_atom": 0.19, "unenhanced_sommerfeld_coefficient_mJ_per_K2_per_mol_of_atoms": 0.45, "density_g_per_cm3": 6.2, "volume_Å3_per_atom": 12.54, "magnetic_order": "ferromagnetic", "kind_of_order_is_decided_in_this_method": true, "net_moment_μB_per_formula_unit": 1.0, "dimensions_of_bonding": 3, "is_polar": false, "nearest_neighbours_Å": {"Ti–O": 1.96, "La–O": 2.71, "Ba–O": 2.81}, "neighbours": {"Ba": "12 O (4 at 2.81 and 8 at 2.91 Å) [BaO₁₂ cuboctahedron]", "La": "12 O (8 at 2.71 and 4 at 2.81 Å) [LaO₁₂ cuboctahedron]", "Ti": "6 O (1 at 1.96, 4 at 1.99 and 1 at 2.00 Å) [TiO₆ octahedron, angles 87 to 93°]", "O1": "2 Ti at 2.00 Å (180° apart) and 4 Ba at 2.81 Å", "O2": "2 Ti at 1.96 Å (180° apart) and 4 La at 2.81 Å", "O3": "2 Ti at 1.99 Å (173° apart), 2 La at 2.71 Å and 2 Ba at 2.91 Å"}, "shortest_distances_of_other_pairs_Å": {"La–Ti": 3.43, "Ba–Ti": 3.45, "Ti–Ti": 3.91, "Ba–La": 3.96, "Ba–Ba": 3.98, "La–La": 3.98}, "lowest_mixture_of_other_formulas": [{"formula": "Ba2LaTi3O9", "space_group": "Cmmm", "share_of_atoms": 0.75, "formation_energy_eV_per_atom": -3.476, "structure_is_by_analogy": true}, {"formula": "LaTiO3", "space_group": "Pnma", "share_of_atoms": 0.25, "formation_energy_eV_per_atom": -3.576, "structure_is_from": "the Materials Project"}], "energy_above_that_mixture_meV_per_atom": 3}, "structure": {"cell": {"a": 3.979, "c": 7.919}, "sites": [["Ba", "1a", 0, 0, 0], ["La", "1b", 0, 0, 0.5], ["Ti", "2h", 0.5, 0.5, 0.2529], ["O", "1c", 0.5, 0.5, 0], ["O", "1d", 0.5, 0.5, 0.5], ["O", "4i", 0, 0.5, 0.2676]], "relaxed_in": "r²SCAN+U (U = 1.4 eV on Ti)", "before_relaxation": {"source": "a calculated one, made by putting other elements into a structure from the Materials Project or the Crystallography Open Database and relaxing it with the learned potential PET-OMat", "space_group": "P4/mmm", "cell": {"a": 4.001, "c": 7.979}, "sites": [["Ba", "1a", 0, 0, 0], ["La", "1b", 0, 0, 0.5], ["Ti", "2h", 0.5, 0.5, 0.2538], ["O", "1c", 0.5, 0.5, 0], ["O", "1d", 0.5, 0.5, 0.5], ["O", "4i", 0, 0.5, 0.2686]]}}, "notes_on_the_results": {"notes": ["Through its 12 O, Ba shares faces with 4 Ba, 2 La and 8 Ti, and corners with 4 Ba and 8 La. Through its 12 O, La shares faces with 2 Ba, 4 La and 8 Ti, and corners with 8 Ba and 4 La. Through its 6 O, Ti shares faces with 4 Ba and 4 La, and corners with 6 Ti (Ti–O–Ti 173 to 180°).", "The relaxed crystal is itself among the listed phases, one from our own calculations.", "The Ti ions lie on a symmetry axis and, by a rough count from the net moment, may have their d level partly filled, and no run started from a Jahn–Teller distortion that alternates from ion to ion. So r²SCAN+U could have missed a gap that needs such a distortion, or an order of the orbitals or charges.", "Occupations of the d shells' natural orbitals, out of 1 for each spin, with U = 1.4 eV on Ti: Ti, majority 0.34, 0.29 × 2, 0.26 × 2 and minority 0.25 × 2, 0.13 × 3.", "The electrons with a U may settle in several states, and this is the lowest that a search found in this cell.", "Its electrons could fill whole bands, but these overlap the next by at least 1.88 eV.", "The crystal comes out as a metal with its U, which suits insulators: a U favours moments, and an order of charges or orbitals that would open a gap can be missed."]}, "run_times": {"relaxation_and_ground_state": ["r²SCAN+U single point, 14 runs: from 7 s (10 atoms, 216 k-points, light settings) to 26 s (20 atoms, 108 k-points, spin-polarised, light settings) on 4 vCPUs (AMD EPYC), summing to 4.0 min.", "r²SCAN+U single point, 7 runs (spin-polarised): from 12 s (20 atoms, 108 k-points, light settings) to 22 s (20 atoms, 392 k-points) on 16 vCPUs (AMD EPYC), summing to 1.8 min.", "r²SCAN+U search for the lowest filling of the orbitals, 2 runs (10 atoms, 18 k-points, spin-polarised, light settings): 6 to 68 s each on 4 vCPUs (AMD EPYC).", "r²SCAN+U single point, 2 runs (10 atoms, spin-polarised): 13 s (75 k-points, light settings) and 25 s (64 k-points) on 4 vCPUs (AMD EPYC).", "r²SCAN+U relaxation, 3 runs (spin-polarised): from 13 s (10 atoms, 294 k-points, 6 steps) to 33 s (20 atoms, 392 k-points, 5 steps) on 16 vCPUs (AMD EPYC), summing to 66 s.", "r²SCAN+U relaxation (10 atoms, 294 k-points, 5 steps): 21 s on 4 vCPUs (AMD EPYC).", "r²SCAN+U single point with band energies, 2 runs (10 atoms, 784 k-points, spin-polarised): 13 s (bands at 34 k-points) and 26 s (bands at 178 k-points) on 16 vCPUs (AMD EPYC).", "Together these used 81 vCPU-minutes."]}}